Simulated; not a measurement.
{"formula": "Ni4Pt4Cu5", "space_group": "I4/m", "property": "orbital make-up of the electronic states", "method": {"name": "r²SCAN, with Löwdin's projections of the states", "program": "our DFT code", "known_error": "In our tests on 61 crystals, our DFT code and VASP agreed within 0.05 eV on a centre and 1 point on a share nine times in ten, but another choice of orbitals often changes a share by 10 to 60% of itself, and typically moves a centre by 0.1 eV, or by 0.3 for an early metal's d and 0.7 for a metal's p."}, "notes": ["Our DFT code projects the states on free atoms' orbitals, made orthogonal by Löwdin's method, and our own script averages over energy, so counts and shares are approximate.", "A shell's centre is the mean energy of the middle 80% of its filled states, over all its element's atoms, and its marks are the means around their 10% and 90% points. Its count includes its share of the bonds, so a formally empty shell has one too.", "Energies are from the Fermi level, and states are counted down to −12 eV. A shell may have gaps between its marks, so its centre is a mean and needn't be a level. Weight in a distant band can pull a mark far out, and the centre too.", "Densities of states are of both spins, and are converged to about 5%, except beside narrow peaks and in dips. Those at the Fermi level are averaged over about 0.1 eV, so beside a steep edge they take in its tail.", "The rest of the states lies in shells that aren't named, such as most elements' outer s, or in no orbital, as between the atoms. Most metals' empty p shells aren't projected on, so their neighbours' counts and shares take in part of that weight.", "These states are calculated without spin–orbit coupling, which would split Pt 5d.", "The remaining notes are on the crystal's structure and ground state.", "r²SCAN can give a metal moments that are too large, or that the real one lacks, and can choose the wrong order."], "structure": {"cell": {"a": 9.343, "c": 3.725}, "sites": [["Ni", "8h", 0.0764, 0.3933, 0], ["Pt", "8h", 0.146, 0.7668, 0], ["Cu", "2a", 0, 0, 0], ["Cu", "8h", 0.3092, 0.5406, 0]], "relaxed_in": "r²SCAN", "starting_structure": "a calculated one from the Alexandria database"}, "values": {"filled_shells": {"Ni 3d": {"electrons_per_atom": 8.8, "centre_eV": -2.11, "lower_mark_eV": -4.2, "upper_mark_eV": -0.6}, "Pt 5d": {"electrons_per_atom": 9.1, "centre_eV": -3.49, "lower_mark_eV": -5.7, "upper_mark_eV": -0.9}, "Cu 3d": {"electrons_per_atom": 9.7, "centre_eV": -2.69, "lower_mark_eV": -4.6, "upper_mark_eV": -1.3}}, "states_at_the_fermi_level_per_eV_per_atom": 0.73, "mean_states_per_eV_per_atom_in_ranges_from_the_fermi_level": {"−1.5 to 0 eV": 1.49, "−0.3 to 0 eV": 0.75, "0 to 0.3 eV": 0.74, "0 to 1.5 eV": 0.45}, "shares_at_the_fermi_level_percent": {"Ni 3d": 51, "Pt 5d": 24, "Cu 3d": 11, "the rest": 14}, "states_at_the_fermi_level_per_eV_per_atom_of_its_element": {"Ni 3d": 1.21, "Pt 5d": 0.58, "Cu 3d": 0.2}}, "ground_state": {"method": "r²SCAN", "program": "our DFT code", "energy_above_hull_meV_per_atom": 42, "magnetic_order": "ferromagnetic"}, "notes_on_the_results": {"notes": ["Within 1.5 eV of the Fermi level the density of states, per eV and atom and averaged over about 0.1 eV, is highest (2.31) at −1.00 eV. Within 1.5 eV of the Fermi level it is lowest (0.27) at the upper end of that range."]}, "run_times": {"this_property": ["Our DFT code, r²SCAN single point with density of states (13 atoms, 10×10×10 k-mesh, 19×19×19 k-mesh for the density of states, spin-polarised): 6.8 min on 16 vCPUs (Intel Xeon)."]}}